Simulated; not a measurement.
{"material": "amorphous Si₆₀B₂₁Al₁₉ oxide", "nominal_atomic_percent": {"Al": 6.79, "B": 7.5, "O": 64.29, "Si": 21.43}, "how_its_cells_were_made": "The learned potential PET-MAD-S 1.6 cooled 6 melts of about 98 atoms (starting temperature 4200 to 4500 K) at 120 K/ps, with its pressure corrected to DFT's, to 45% of their starting temperature, and then to 300 K in a few ps. VASP, in r²SCAN+rVV10 without spin, then relaxed each glass's atoms and volume at 0 K. Springs kept the hot anions from pairing. So fast a quench leaves more disorder than a real glass has, and the composition may really crystallise or unmix.", "cell": "Number 3 of 6. One cell's values scatter about the glass's.", "atoms_in_the_cell": {"Al": 7, "B": 7, "O": 63, "Si": 21}, "structure": {"method": "A learned potential's quench, last relaxed in r²SCAN+rVV10 by our DFT code.", "cubic_cell_side_angstrom": 10.925, "positions_angstrom": {"Al": [[2.7, 1.66, 5.39], [5.4, 5.27, 1.9], [6.56, 0.53, 1.2], [9.0, 2.63, 7.39], [5.54, 0.83, 3.98], [10.18, 9.08, 0.76], [1.06, 3.82, 3.91]], "B": [[3.6, 7.06, 1.85], [5.59, 8.18, 6.64], [4.29, 3.99, 4.35], [3.04, 5.26, 0.05], [7.35, 9.41, 4.18], [3.21, 10.5, 3.5], [4.95, 2.79, 2.01]], "O": [[6.68, 8.56, 7.31], [7.6, 8.43, 3.24], [10.52, 9.67, 2.34], [10.83, 10.58, 4.91], [5.69, 7.43, 5.48], [3.74, 0.55, 4.36], [8.53, 10.19, 8.0], [3.32, 3.16, 4.73], [6.41, 0.16, 6.77], [2.36, 7.3, 2.44], [2.25, 10.53, 9.18], [8.1, 9.48, 5.36], [10.02, 1.56, 3.42], [4.58, 5.11, 5.1], [7.3, 2.59, 7.38], [6.36, 10.28, 3.99], [10.33, 4.3, 3.99], [2.83, 6.51, 7.33], [2.28, 0.71, 6.76], [8.49, 3.42, 2.37], [9.64, 6.0, 9.85], [1.05, 2.19, 4.89], [9.67, 1.71, 6.11], [1.73, 1.52, 0.21], [6.01, 9.84, 0.98], [9.83, 1.87, 0.76], [5.61, 1.58, 2.38], [5.78, 3.67, 1.01], [1.89, 10.3, 3.42], [10.65, 3.61, 9.99], [4.94, 3.91, 3.1], [4.1, 9.82, 2.78], [1.32, 3.24, 2.31], [2.35, 4.11, 0.03], [9.56, 4.22, 7.74], [3.69, 2.49, 1.54], [8.02, 3.44, 10.35], [4.09, 7.99, 0.96], [5.49, 3.62, 9.36], [6.06, 2.07, 5.04], [3.15, 4.0, 8.14], [6.67, 6.36, 1.52], [9.36, 1.55, 9.03], [0.88, 5.38, 8.47], [9.81, 10.13, 10.35], [4.65, 6.69, 3.04], [3.75, 5.67, 1.2], [4.72, 2.18, 7.2], [8.88, 7.63, 1.08], [6.43, 1.45, 10.67], [8.48, 6.0, 3.25], [0.65, 8.08, 4.24], [0.06, 10.74, 7.96], [1.8, 9.03, 7.0], [3.09, 6.03, 9.86], [1.73, 5.45, 4.25], [3.6, 10.6, 0.37], [10.17, 5.33, 1.45], [3.1, 7.49, 5.02], [0.23, 7.68, 0.29], [3.7, 1.75, 9.54], [4.36, 8.61, 7.05], [8.02, 0.68, 2.07]], "Si": [[10.57, 1.27, 4.89], [0.43, 9.64, 3.69], [2.94, 7.96, 6.71], [7.49, 9.88, 6.83], [10.04, 6.55, 0.4], [4.47, 9.53, 1.21], [9.05, 1.88, 2.2], [1.77, 6.98, 3.9], [9.44, 2.62, 10.35], [9.7, 10.8, 8.91], [1.62, 10.53, 7.69], [4.26, 2.89, 8.57], [4.57, 6.65, 4.64], [2.82, 0.63, 10.29], [7.81, 7.15, 2.31], [10.38, 4.84, 8.96], [6.45, 3.03, 10.53], [2.47, 5.43, 8.47], [6.19, 1.77, 6.6], [2.2, 2.83, 1.07], [9.38, 4.73, 2.8]]}}, "density": {"method": "The volume that VASP's r²SCAN+rVV10 gave after the learned potential's quench.", "known_error": "It was 4% from the measured density (root mean square) in 45 oxide glasses and dense films.", "g_per_cm3": 2.37}, "thermal_conductivity": {"method": "Calculated by the harmonic theory of Allen and Feldman, in r²SCAN+rVV10 without spin, by our plane-wave PAW DFT code. That relaxed the cell's atoms again at its volume, to 0.003 eV/Å, and found its force constants by perturbation theory, at 500 eV and Γ. They were interpolated to 4×4×4 wavevectors, with the long-ranged forces of the Born charges. A mode's diffusivity sums its couplings to the others by the heat flux, and we gave that sum's delta function a Gaussian's standard deviation of 1.6 meV, which is four spacings of the lower half of the modes. The modes have Bose–Einstein statistics, and the structure is frozen at every temperature. Anharmonicity, the long free paths of sound waves, any electrons' heat and a film's interfaces are left out.", "known_error": "It usually reads low, and it failed its check on films. For about 55 bulk oxide glasses at room temperature, it gave a median 0.8 of the measured value, and 0.65 to 1.1 for eight in ten. About a quarter of those were measured as diffusivities, which we multiplied by our own heat capacities. For 19 oxide and nitride films the median was 0.8 too, but that range was 0.5 to 1.6, and it predicted the changes between one laboratory's films no better than assuming none. In–Zn and In–Ga–Zn oxides read 0.45 to 0.75, and no oxide of Hf or Zr could be checked. Other temperatures are nearly unchecked, and the cold values can be much lower still, as Si₃N₄'s was at 100 K.", "at_300_k_w_per_m_k": 0.92, "along_x_y_and_z_at_300_k_w_per_m_k": [0.829, 1.01, 0.918], "by_temperature_w_per_m_k": {"100 K": 0.44, "150 K": 0.624, "200 K": 0.754, "250 K": 0.849, "300 K": 0.92, "400 K": 1.02, "500 K": 1.08, "600 K": 1.12}}, "dielectric_response": {"method": "Perturbation theory in r²SCAN+rVV10 by our DFT code, on a shifted 2×2×2 mesh, with the ions' part from the harmonic modes at Γ. One soft mode can dominate that part in a cell.", "known_error": "These weren't themselves checked against measurements. In 356 oxide cells both constants were a median 2% above those of a method in VASP, whose static constant erred by about 25% against measured oxides. That one was 1.6 to 1.8 times too high for five of nine films with much La or Zr, and only 0.4 to 0.6 of the four highest measured constants, those of Nb₂O₅, SrTa₂O₆, LaLuO₃ and a bismuth borate.", "electronic_dielectric_constant": 2.29, "static_dielectric_constant": 4.7, "mean_born_charges_e": {"Al": 2.74, "B": 2.28, "O": -1.63, "Si": 3.21}}, "run_times": ["r²SCAN+rVV10 relaxation, perturbation theory with a field and Allen–Feldman sums in our DFT code (98 atoms): 370 s on 16 vCPUs (AMD EPYC)."]}